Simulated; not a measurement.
{"formula": "BaMg2As2", "space_group": "P-3m1", "property": "dielectric response", "method": {"name": "r²SCAN perturbation theory for the field, and r²SCAN+rVV10 finite displacements for the vibrations, at 0 K", "program": "dft", "known_error": "In our tests against measurements, in r²SCAN, electronic permittivities of main-group and closed-shell compounds were typically 4% too high (65 crystals), and static ones under 20 were 4% off (85, mostly measured at room temperature)."}, "notes": ["In our tests on crystals that have gaps under 1.5 eV and no Pb or Bi, the electronic permittivity was up to 40% off.", "The indices and the reflectance, at normal incidence, hold well below the gap and above the vibrations, and the polarisability is by Clausius and Mossotti's relation. A single permittivity is a mean over directions, and the single index and the reflectance follow from the mean electronic permittivity. The principal indices are listed lowest first, and the birefringence is their spread.", "Tensors have x along a and y in the plane of a and b, and a Born tensor is that of the atom at its site's listed position, with a row for each direction of the field.", "The listed frequencies are harmonic, at Γ and transverse, with each degenerate set given once. Stability away from Γ wasn't calculated.", "The remaining notes are on the crystal's structure and ground state.", "The gap in r²SCAN+rVV10 is typically 20 to 30% too narrow, by our tests."], "structure": {"cell": {"a": 4.47, "c": 7.723}, "sites": [["Ba", "1a", 0, 0, 0], ["Mg", "2d", "1/3", "2/3", 0.3772], ["As", "2d", "1/3", "2/3", 0.7265]], "relaxed_in": "r²SCAN+rVV10", "starting_structure": "a calculated one from the Materials Project"}, "values": {"static_permittivity": 14.2, "electronic_permittivity": 7.84, "ionic_permittivity": 6.32, "refractive_index": 2.8, "principal_refractive_indices": [2.785, 2.785, 2.829], "birefringence": 0.044, "reflectance_below_the_gap": 0.224, "electronic_polarisability_Å3_per_formula_unit": 22.2, "static_permittivity_tensor": [[13.5, 0, 0], [0, 13.5, 0], [0, 0, 15.5]], "electronic_permittivity_tensor": [[7.75, 0, 0], [0, 7.75, 0], [0, 0, 8.0]], "born_charges_e": [{"site": "Ba", "mean": 2.66, "tensor": [[2.39, 0, 0], [0, 2.39, 0], [0, 0, 3.21]]}, {"site": "Mg", "mean": 1.71, "tensor": [[1.77, 0, 0], [0, 1.77, 0], [0, 0, 1.6]]}, {"site": "As", "mean": -3.05, "tensor": [[-2.97, 0, 0], [0, -2.97, 0], [0, 0, -3.2]]}], "infrared_active_frequencies_cm-1": [94, 125, 238, 276], "permittivity_that_each_adds": [1.76, 2.03, 2.05, 0.49], "other_optical_frequencies_cm-1": [105, 171, 253, 258], "highest_polar_longitudinal_frequency_cm-1": 305}, "ground_state": {"method": "r²SCAN+rVV10", "program": "dft", "energy_above_hull_meV_per_atom": 0, "magnetic_order": "none"}, "notes_on_the_results": {"notes": ["Of the 6.32 that the ions add to the mean permittivity, 2.05 comes from the vibration at 238 cm⁻¹ (kinetic energy 74% Mg and 26% As), 2.03 from that at 125 cm⁻¹ (56% Ba and 44% As) and 1.76 from that at 94 cm⁻¹ (59% Ba, 30% As and 11% Mg). The polar vibrations' mean frequency, weighted by what each adds and taken over inverse squares, is 130 cm⁻¹.", "The lowest optical vibration's kinetic energy is 59% Ba, 30% As and 11% Mg, and the highest one's 85% Mg and 12% As.", "The structure's symmetry forbids piezoelectricity."]}, "run_times": {"this_property": ["r²SCAN+rVV10 finite-difference Γ-point phonons with their ground state (5 atoms, 144 k-points): 57 s on 16 vCPUs (AMD EPYC).", "r²SCAN DFPT permittivity and Born charges with their ground state (5 atoms, 144 k-points, 600-point k-mesh for the field's response in a reduced basis): 1.9 min on 4 vCPUs (AMD EPYC).", "Together these used 23 vCPU-minutes."]}}